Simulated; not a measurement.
{"material": "GaGeTe on SnS", "family": "stacked monolayers of unlike semiconductors", "design": {"first": "SnS", "second": "GaGeTe"}, "what": "The band offsets of one monolayer on another. The barrier for an electron is the second sheet's conduction edge less the first's, and for a hole the first's valence edge less the second's. Where a sheet's two faces are of different elements, the one named last faces the other sheet. A polar sheet's free structure may be given either way up. No sheet's stability was tested. Structures are Cartesian, in Å.", "method": "The programs are VASP 6.6.1 (our patched build r9) and our DFT code, both without spin polarisation. Each free sheet is relaxed in r²SCAN+rVV10 in VASP, within its structure type, after a rough relaxation in PBEsol. Its band edges against the vacuum are from HSE06 in VASP, plus a shift by spin–orbit coupling. Its r²SCAN edges, which are given for comparison, are also VASP's, without the coupling. For SnS, the spin–orbit shift is from r²SCAN in VASP. For GaGeTe, the spin–orbit shift is from r²SCAN in VASP. A slightly strained common cell gives the spacing, the binding and the dipole that joining makes, which is added to the offsets. The stack is relaxed in r²SCAN+rVV10 in VASP, with no dipole correction. Its binding and dipole are from single points in r²SCAN+rVV10 in our DFT code, with a dipole correction and without spin–orbit coupling. The common cell stands for a twisted or incommensurate stack, on which the spacing and binding depend. The sheets' mixing of states and screening of each other are left out, as are excitons, and an alloy is one ordered cell. The check against measurements used only VASP, with spin–orbit shifts from r²SCAN, so the steps in our DFT code are untested against measurement.", "check_against_measurements": {"summary": "No barrier for electrons was scored against a measurement in this family. Five between dichalcogenides of Mo, W or Pt were missed by 0.07 eV on average (Baranowski 2017, Li 2021, Catanzaro 2023, Zhao 2024, Zhang 2025). The one that was found for another sheet, from MoS₂ into BN, is converted from two measurements for holes that disagree (Xing 2020, Huberich 2026), and the calculation is 1.3 eV under their mean. The barrier for holes failed its check, mostly through doubtful measurements that it missed by up to 2.8 eV, as from WSe₂ into SnS₂ (Zribi 2019). It was 0.4 to 0.5 eV too small into BN from three dichalcogenides (Ulstrup 2019, Sushko 2020, Magorrian 2022), and 0.4 too large from MoSe₂ into PbI₂ (Xiao 2020). From WS₂ into GaS it is 0.97 eV, against 0.58 for stoichiometric GaS and 0.92 for a sulphur-poor film (Lu 2021). The least change below is a guess from those misses. No binding energy was checked.", "properties": {"barrier for electrons": {"bar": "unchecked", "least_change_taken_as_resolved": "0.6 eV"}}, "failed": {"barrier for holes": "an error in a change of 1.12 eV, against a bar of 0.35 and 1.07 for predicting no change, mostly through three doubtful measurements among nine"}}, "caution": "Some of these results are doubtful; see the notes after them.", "first": {"name": "SnS", "formula": "SnS", "structure_type": "puckered, like black phosphorus", "edges_against_the_facing_vacuum_eV": {"r2SCAN": {"valence": -4.925, "conduction": -3.03}, "HSE06": {"valence": -5.128, "conduction": -2.912}, "HSE06_with_spin_orbit_shift": {"valence": -5.123, "conduction": -2.997}}, "edges_in_this_cell's_zone": ["0.56 Å⁻¹ from Γ", "0.66 Å⁻¹ from Γ"], "gap_eV": 2.126, "least_direct_gap_eV": 2.324, "vacuum_rise_from_far_to_facing_side_eV": -0.0, "before_relaxing": {"symbols": ["Sn", "S", "Sn", "S"], "cell": [[4.026, 0.0, 0.0], [0.0, 4.4408, 0.0], [0.0, 0.0, 16.5864]], "positions": [[0.0, 0.177632, 9.5864], [2.013, 2.042768, 9.5864], [2.013, 2.398032, 7.0], [0.0, -0.177632, 7.0]]}, "relaxed": {"symbols": ["Sn", "S", "Sn", "S"], "cell": [[3.966142, 0.0, 0.0], [0.0, 4.347258, 0.0], [0.0, 0.0, 16.953471]], "positions": [[0.0, 0.215361, 9.953471], [1.983071, 1.958268, 9.53263], [1.983071, 2.38899, 7.0], [0.0, 4.131897, 7.420841]]}}, "second": {"name": "GaGeTe", "formula": "GaGeTe", "structure_type": "a honeycomb of Ge between two of GaTe", "edges_against_the_facing_vacuum_eV": {"r2SCAN": {"valence": -5.167, "conduction": -3.912}, "HSE06": {"valence": -5.391, "conduction": -3.722}, "HSE06_with_spin_orbit_shift": {"valence": -5.299, "conduction": -3.714}}, "edges_in_this_cell's_zone": ["0.07 Å⁻¹ from Γ", "Γ"], "gap_eV": 1.585, "least_direct_gap_eV": 1.588, "vacuum_rise_from_far_to_facing_side_eV": 0.0, "before_relaxing": {"symbols": ["Ga", "Ge", "Te", "Ge", "Ga", "Te"], "cell": [[4.131088, 0.0, 0.0], [-2.065544, 3.577627, 0.0], [0.0, 0.0, 22.272338]], "positions": [[0.0, 0.0, 14.005395], [0.0, 0.0, 11.530852], [0.0, 2.385085, 15.272338], [2.065544, 1.192542, 10.741486], [2.065544, 1.192542, 8.266943], [0.0, 2.385085, 7.0]]}, "relaxed": {"symbols": ["Ga", "Ge", "Te", "Ge", "Ga", "Te"], "cell": [[4.049257, 0.0, 0.0], [-2.024629, 3.50676, 0.0], [0.0, 0.0, 22.171237]], "positions": [[0.0, 0.0, 13.910005], [0.0, 0.0, 11.484491], [0.0, 2.33784, 15.171237], [2.024629, 1.16892, 10.686745], [2.024629, 1.16892, 8.261232], [0.0, 2.33784, 7.0]]}}, "alignment": "type II, with electrons in GaGeTe and holes in SnS, 1.33 eV apart", "barriers_from_first_into_second_eV": {"electron": -0.794, "hole": 0.252}, "stack": {"principal_strains": [[0.0173, -0.022], [0.0236, -0.0165]], "spacing_A": 3.58, "rigid_binding_meV_per_A2": 15.75, "rise_of_second_sheet_by_the_dipole_eV": -0.077, "before_relaxing": {"symbols": ["Sn", "S", "Sn", "S", "Sn", "S", "Sn", "S", "Sn", "S", "Sn", "S", "Sn", "S", "Sn", "S", "Sn", "S", "Sn", "S", "Sn", "S", "Sn", "S", "Sn", "S", "Sn", "S", "Sn", "S", "Sn", "S", "Sn", "S", "Sn", "S", "Sn", "S", "Sn", "S", "Ga", "Ge", "Te", "Ge", "Ga", "Te", "Ga", "Ge", "Te", "Ge", "Ga", "Te", "Ga", "Ge", "Te", "Ge", "Ga", "Te", "Ga", "Ge", "Te", "Ge", "Ga", "Te", "Ga", "Ge", "Te", "Ge", "Ga", "Te", "Ga", "Ge", "Te", "Ge", "Ga", "Te", "Ga", "Ge", "Te", "Ge", "Ga", "Te", "Ga", "Ge", "Te", "Ge", "Ga", "Te", "Ga", "Ge", "Te", "Ge", "Ga", "Te", "Ga", "Ge", "Te", "Ge", "Ga", "Te", "Ga", "Ge", "Te", "Ge", "Ga", "Te", "Ga", "Ge", "Te", "Ge", "Ga", "Te"], "cell": [[11.960018, 0.0, 0.0], [-4.166392, 14.343042, 0.0], [0.0, 0.0, 29.093708]], "positions": [[5.198678, 11.332324, 9.953471], [5.114398, 8.747935, 9.53263], [5.433955, 8.463716, 7.0], [8.104402, 8.747935, 7.420841], [8.42396, 8.463716, 9.953471], [8.33968, 5.879326, 9.53263], [8.659238, 5.595107, 7.0], [-0.630334, 5.879326, 7.420841], [-0.781331, 11.332324, 9.953471], [-0.865611, 8.747935, 9.53263], [-0.546054, 8.463716, 7.0], [2.124393, 8.747935, 7.420841], [2.443951, 8.463716, 9.953471], [2.359671, 5.879326, 9.53263], [2.679228, 5.595107, 7.0], [5.349675, 5.879326, 7.420841], [5.669233, 5.595107, 9.953471], [5.584953, 3.010718, 9.53263], [5.904511, 2.726499, 7.0], [8.574957, 3.010718, 7.420841], [8.894515, 2.726499, 9.953471], [8.810235, 0.142109, 9.53263], [4.9634, 14.200932, 7.0], [11.800239, 0.142109, 7.420841], [-0.310776, 5.595107, 9.953471], [-0.395056, 3.010718, 9.53263], [-0.075499, 2.726499, 7.0], [2.594948, 3.010718, 7.420841], [2.914506, 2.726499, 9.953471], [2.830226, 0.142109, 9.53263], [-1.016609, 14.200932, 7.0], [5.82023, 0.142109, 7.420841], [1.973396, 14.200932, 9.953471], [1.889116, 11.616543, 9.53263], [2.208673, 11.332324, 7.0], [4.87912, 11.616543, 7.420841], [-4.006613, 14.200932, 9.953471], [7.869125, 11.616543, 9.53263], [8.188683, 11.332324, 7.0], [-1.100889, 11.616543, 7.420841], [6.15522, 10.927281, 15.183703], [6.15522, 10.927281, 17.609217], [6.185173, 8.536774, 13.922471], [4.176859, 9.732028, 18.406963], [4.176859, 9.732028, 20.832476], [6.185173, 8.536774, 22.093708], [8.193486, 7.341521, 15.183703], [8.193486, 7.341521, 17.609217], [8.223439, 4.951014, 13.922471], [6.215125, 6.146267, 18.406963], [6.215125, 6.146267, 20.832476], [8.223439, 4.951014, 22.093708], [10.231752, 3.75576, 15.183703], [10.231752, 3.75576, 17.609217], [10.261705, 1.365253, 13.922471], [8.253392, 2.560507, 18.406963], [8.253392, 2.560507, 20.832476], [10.261705, 1.365253, 22.093708], [2.168547, 10.927281, 15.183703], [2.168547, 10.927281, 17.609217], [2.1985, 8.536774, 13.922471], [0.190186, 9.732028, 18.406963], [0.190186, 9.732028, 20.832476], [2.1985, 8.536774, 22.093708], [4.206813, 7.341521, 15.183703], [4.206813, 7.341521, 17.609217], [4.236766, 4.951014, 13.922471], [2.228453, 6.146267, 18.406963], [2.228453, 6.146267, 20.832476], [4.236766, 4.951014, 22.093708], [6.245079, 3.75576, 15.183703], [6.245079, 3.75576, 17.609217], [6.275032, 1.365253, 13.922471], [4.266719, 2.560507, 18.406963], [4.266719, 2.560507, 20.832476], [6.275032, 1.365253, 22.093708], [8.283346, 0.17, 15.183703], [8.283346, 0.17, 17.609217], [4.146906, 12.122535, 13.922471], [2.138593, 13.317788, 18.406963], [2.138593, 13.317788, 20.832476], [4.146906, 12.122535, 22.093708], [-1.818126, 10.927281, 15.183703], [-1.818126, 10.927281, 17.609217], [-1.788173, 8.536774, 13.922471], [8.163532, 9.732028, 18.406963], [8.163532, 9.732028, 20.832476], [-1.788173, 8.536774, 22.093708], [0.22014, 7.341521, 15.183703], [0.22014, 7.341521, 17.609217], [0.250093, 4.951014, 13.922471], [10.201798, 6.146267, 18.406963], [10.201798, 6.146267, 20.832476], [0.250093, 4.951014, 22.093708], [2.258407, 3.75576, 15.183703], [2.258407, 3.75576, 17.609217], [2.288359, 1.365253, 13.922471], [0.280046, 2.560507, 18.406963], [0.280046, 2.560507, 20.832476], [2.288359, 1.365253, 22.093708], [4.296673, 0.17, 15.183703], [4.296673, 0.17, 17.609217], [0.160233, 12.122535, 13.922471], [-1.84808, 13.317788, 18.406963], [-1.84808, 13.317788, 20.832476], [0.160233, 12.122535, 22.093708], [0.31, 0.17, 15.183703], [0.31, 0.17, 17.609217], [8.133579, 12.122535, 13.922471], [6.125266, 13.317788, 18.406963], [6.125266, 13.317788, 20.832476], [8.133579, 12.122535, 22.093708]]}, "relaxed": {"symbols": ["Sn", "S", "Sn", "S", "Sn", "S", "Sn", "S", "Sn", "S", "Sn", "S", "Sn", "S", "Sn", "S", "Sn", "S", "Sn", "S", "Sn", "S", "Sn", "S", "Sn", "S", "Sn", "S", "Sn", "S", "Sn", "S", "Sn", "S", "Sn", "S", "Sn", "S", "Sn", "S", "Ga", "Ge", "Te", "Ge", "Ga", "Te", "Ga", "Ge", "Te", "Ge", "Ga", "Te", "Ga", "Ge", "Te", "Ge", "Ga", "Te", "Ga", "Ge", "Te", "Ge", "Ga", "Te", "Ga", "Ge", "Te", "Ge", "Ga", "Te", "Ga", "Ge", "Te", "Ge", "Ga", "Te", "Ga", "Ge", "Te", "Ge", "Ga", "Te", "Ga", "Ge", "Te", "Ge", "Ga", "Te", "Ga", "Ge", "Te", "Ge", "Ga", "Te", "Ga", "Ge", "Te", "Ge", "Ga", "Te", "Ga", "Ge", "Te", "Ge", "Ga", "Te", "Ga", "Ge", "Te", "Ge", "Ga", "Te"], "cell": [[11.960018, 0.0, 0.0], [-4.166392, 14.343042, 0.0], [0.0, 0.0, 28.710037]], "positions": [[5.233678, 11.355934, 9.939481], [5.112161, 8.70596, 9.550105], [5.454497, 8.489575, 7.009481], [8.089407, 8.718139, 7.426262], [8.437854, 8.499969, 9.970536], [8.341751, 5.852474, 9.55151], [8.676583, 5.626365, 7.0082], [-0.642234, 5.841152, 7.383973], [-0.792232, 11.358643, 9.948847], [-0.873892, 8.71042, 9.550166], [-0.543307, 8.495861, 7.0], [2.108219, 8.707991, 7.339674], [2.444685, 8.515159, 9.886609], [2.340691, 5.842639, 9.585322], [2.689402, 5.625902, 7.035031], [5.329785, 5.845881, 7.42772], [5.702581, 5.643029, 9.966977], [5.579054, 2.978699, 9.587461], [5.922534, 2.75853, 7.035018], [8.559811, 2.980148, 7.438578], [8.90902, 2.758663, 9.98759], [8.791223, 0.106609, 9.586103], [4.982214, 14.236827, 7.032356], [11.783053, 0.1093, 7.443574], [-0.322727, 5.652367, 9.937486], [-0.409203, 2.978441, 9.590286], [-0.062893, 2.759699, 7.038065], [2.577631, 2.974339, 7.424599], [2.929414, 2.780303, 9.970944], [2.818252, 0.112709, 9.575138], [-1.000672, 14.238583, 7.024371], [5.805602, 0.112937, 7.41928], [1.977915, 14.221066, 9.96291], [1.866543, 11.570248, 9.578186], [2.214133, 11.365665, 7.022945], [4.858509, 11.58502, 7.406697], [-3.982888, 14.233259, 9.983947], [7.869596, 11.581044, 9.538821], [8.209968, 11.363012, 7.000144], [-1.112462, 11.586049, 7.403213], [6.153515, 10.930022, 14.781446], [6.157159, 10.933105, 17.215091], [6.188559, 8.567167, 13.509189], [4.173113, 9.715108, 18.016242], [4.173451, 9.729666, 20.445484], [6.177148, 8.513465, 21.701562], [8.19157, 7.34645, 14.781273], [8.194824, 7.347366, 17.214537], [8.233485, 4.987239, 13.512196], [6.214799, 6.130208, 18.019008], [6.220818, 6.14867, 20.446681], [8.213027, 4.924058, 21.710037], [10.221268, 3.750632, 14.790581], [10.235651, 3.76563, 17.220475], [10.268751, 1.392249, 13.518124], [8.249773, 2.552592, 18.017404], [8.249561, 2.56198, 20.446617], [10.248158, 1.336623, 21.703786], [2.168358, 10.938692, 14.81869], [2.175018, 10.938715, 17.23621], [2.209336, 8.56557, 13.593212], [0.186673, 9.720256, 18.015972], [0.18451, 9.73013, 20.445277], [2.185829, 8.509211, 21.700733], [4.228491, 7.335825, 14.80239], [4.214536, 7.342317, 17.226799], [4.235743, 4.973277, 13.53154], [2.22353, 6.128467, 18.015549], [2.223658, 6.143678, 20.444773], [4.227925, 4.927547, 21.700061], [6.250662, 3.768911, 14.790761], [6.247472, 3.764531, 17.219709], [6.289585, 1.415169, 13.532436], [4.266528, 2.54474, 18.018557], [4.272959, 2.5622, 20.446073], [6.266683, 1.340078, 21.708337], [8.281511, 0.184434, 14.799839], [8.289853, 0.185127, 17.225733], [4.138176, 12.166782, 13.547862], [2.137367, 13.310042, 18.017715], [2.136646, 13.321412, 20.446099], [4.133891, 12.094243, 21.703102], [-1.816201, 10.930522, 14.783956], [-1.815652, 10.931895, 17.215605], [-1.768294, 8.562104, 13.523387], [8.159149, 9.716824, 18.011211], [8.166536, 9.734226, 20.442785], [-1.799549, 8.509448, 21.703803], [0.210612, 7.334481, 14.808574], [0.223303, 7.347967, 17.230209], [0.276399, 4.962991, 13.56147], [-1.764348, 6.134189, 18.016377], [-1.765583, 6.142377, 20.446357], [0.237127, 4.923033, 21.70148], [2.275367, 3.744438, 14.809332], [2.263363, 3.754679, 17.230412], [2.295796, 1.38349, 13.536796], [0.272047, 2.543884, 18.015973], [0.272946, 2.557546, 20.445412], [2.279221, 1.340746, 21.697764], [4.30697, 0.181185, 14.794021], [4.300442, 0.177223, 17.221202], [0.185963, 12.160096, 13.545865], [-1.852324, 13.302822, 18.0109], [-1.844551, 13.319316, 20.442277], [0.150781, 12.096828, 21.702172], [0.303599, 0.166659, 14.788916], [0.309354, 0.17403, 17.218899], [8.144308, 12.150285, 13.513927], [6.118116, 13.302217, 18.016165], [6.11939, 13.315242, 20.445722], [8.125046, 12.098266, 21.699063]]}}, "notes_on_the_results": {"warnings": ["One barrier is too near zero for this method to settle the type of alignment."]}, "run_times": ["single point in r²SCAN+rVV10, in our DFT code, 3 runs (40 to 112 atoms): 33 to 68 s each on 16 vCPUs (AMD EPYC, Intel Xeon)."]}